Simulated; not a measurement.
{"formula": "TbOsB2", "space_group": "Pnma", "property": "Bader charges", "method": {"name": "r²SCAN, with Bader's analysis of the density", "program": "our DFT code", "known_error": "In our tests on ten compounds of lanthanides with 4f in the core, our DFT code's charge on the lanthanide was 0.03 to 0.08 e higher than VASP's, and no other element's differed by more."}, "notes": ["A Bader charge is not an oxidation state: in a salt it's usually smaller, and in an alloy it also counts how the atoms share the space.", "Our own script averages the atoms' charges, and gives any maximum of the density on a bond between two like atoms of a non-metal or metalloid to those atoms.", "Electrons between the atoms, as in an electride, count as an atom's unless the density has a maximum there.", "The values leave out spin–orbit coupling.", "The remaining notes are on the crystal's structure and ground state.", "Tb is calculated as trivalent, with its 4f electrons held in the core, so their moment and levels are left out. Its PAW file is pslibrary's, regenerated with an added f projector that was set by agreement with VASP.", "The ground state's values with spin–orbit coupling are our DFT code's without it, plus the changes that VASP finds in r²SCAN, since our DFT code can't add it with our PAW files that hold 4f electrons in the core."], "structure": {"cell": {"a": 5.893, "b": 5.315, "c": 6.384}, "sites": [["Tb", "4c", 0.009, 0.25, 0.164], ["Os", "4c", 0.1771, 0.25, 0.6806], ["B", "8d", 0.136, 0.5825, 0.459]], "relaxed_in": "r²SCAN", "starting_structure": "a calculated one from the Materials Project"}, "values": {"mean_charges_e": {"Tb": 1.56, "Os": -0.51, "B": -0.52}, "mean_basin_volumes_Å3": {"Tb": 14.3, "Os": 18.1, "B": 8.8}}, "ground_state": {"method": "r²SCAN", "program": "our DFT code", "energy_above_hull_meV_per_atom": 0, "magnetic_order_without_4f_moments": "none"}, "run_times": {"this_property": ["Our DFT code, r²SCAN single point with Bader charges (16 atoms, 448 k-points): 20 s on 16 vCPUs (AMD EPYC)."]}}